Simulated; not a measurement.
{"formula": "KMnPuSe3", "space_group": "Cmcm", "property": "relaxed structure and formation energy", "method": {"name": "r²SCAN+rVV10", "program": "dft", "known_error": "On compounds of Pa to Cm in our tests, with or without rVV10, it missed over 50 measured formation enthalpies by 0.07 to 0.08 eV per atom and 147 volumes by 2.2% on average."}, "notes": ["A learned potential took the relaxation's first steps, and DFT finished it. No distortion of lower symmetry was looked for, except any that an order of spins or orbitals brings, so the crystal may be unstable against one.", "The values with spin–orbit coupling rest on a further run, with no atom moved and the spins started along c. All the others leave it out. With Pa to Cm we haven't tested the coupling's effect on the formation energy against measurement, and it can differ much between functionals and between programs.", "The hull is built from a list of measured and predicted phases of these elements, in the same method. Most of those were relaxed by a learned potential and then loosely by DFT, which in a few left the potential's cell as it was.", "In our tests the cohesive energies of 22 transition metals missed by 0.4 eV per atom on average, and a compound carries its elements' errors in proportion.", "In our tests the cohesive energies of Th to Cm missed by up to 1 eV per atom.", "The density takes Pu's mass number as 244.", "A label such as Se1 counts that element's sites, in the structure's order.", "Our list of phases has no other structure of this formula, so none was compared.", "A partly filled 5f shell has several states in r²SCAN, and a calculation can end in one that is up to 0.1 eV per atom above the lowest, with another gap and another ranking of the magnetic orders.", "The moments on plutonium are the spins alone, without the orbital moment, which opposes the spin and is usually as large or larger. The real moments on plutonium, and their order, may be quite different, or they may vanish. With five 5f electrons plutonium's real moment is about 1 μB at most, and with six it is zero, so a larger spin here doesn't mean a larger real moment.", "Plutonium has no stable isotope, so this crystal is radioactive.", "With spin–orbit coupling a gap in r²SCAN+rVV10 is usually too narrow, so it needn't be nearer the real one than the gap without.", "r²SCAN+rVV10 can choose the wrong magnetic order, or give one to a crystal that really has none."], "caution": "Some of these results are doubtful; see the notes after them.", "values": {"formation_energy_eV_per_atom": -1.515, "energy_above_hull_meV_per_atom": 20, "cohesive_energy_eV_per_atom": 4.21, "band_gap_eV": 0.76, "gap_is_direct": false, "least_direct_gap_eV": 0.83, "density_g_per_cm3": 5.63, "volume_Å3_per_atom": 28.27, "magnetic_order": "antiferromagnetic", "kind_of_order_is_decided_in_this_method": true, "net_moment_μB_per_formula_unit": 0.0, "formation_energy_with_spin_orbit_eV_per_atom": -1.5, "band_gap_with_spin_orbit_eV": 0.64, "dimensions_of_bonding": 3, "is_polar": false, "nearest_neighbours_Å": {"Mn–Se": 2.48, "Pu–Se": 2.92, "K–Se": 3.33}, "neighbours": {"K": "8 Se (2 at 3.33, 4 at 3.44 and 2 at 3.90 Å) and 2 Mn at 3.77 Å [1 more Se at 4.56 Å]", "Mn": "4 Se (2 at 2.48 and 2 at 2.57 Å) [MnSe₄ tetrahedron]", "Pu": "6 Se (4 at 2.92 and 2 at 2.96 Å) [PuSe₆ octahedron, angles 87 to 93°]", "Se1": "2 Mn at 2.57 Å (112° apart), 2 Pu at 2.96 Å and 2 K at 3.33 Å", "Se2": "1 Mn at 2.48 Å, 2 Pu at 2.92 Å and 3 K (2 at 3.44 and 1 at 3.90 Å)"}, "shortest_distances_of_other_pairs_Å": {"Mn–Pu": 3.55}, "lowest_mixture_of_other_formulas": [{"formula": "KPuSe2", "space_group": "R-3m", "share_of_atoms": 0.667, "formation_energy_eV_per_atom": -1.837, "structure_is_from": "Alexandria"}, {"formula": "MnSe", "space_group": "P6_3/mmc", "share_of_atoms": 0.333, "formation_energy_eV_per_atom": -0.93, "structure_is_from": "the Materials Project"}], "energy_above_that_mixture_meV_per_atom": 20}, "structure": {"cell": {"a": 4.244, "b": 14.241, "c": 11.226}, "sites": [["K", "4c", 0, 0.2542, 0.25], ["Mn", "4c", 0, 0.5354, 0.25], ["Pu", "4a", 0, 0, 0], ["Se", "4c", 0, 0.9341, 0.25], ["Se", "8f", 0, 0.3689, 0.5658]], "relaxed_in": "r²SCAN+rVV10", "before_relaxation": {"source": "a calculated one from the Alexandria database", "space_group": "Cmcm", "cell": {"a": 4.224, "b": 14.795, "c": 11.085}, "sites": [["K", "4c", 0, 0.2527, 0.25], ["Mn", "4c", 0, 0.5313, 0.25], ["Pu", "4a", 0, 0, 0], ["Se", "4c", 0, 0.9335, 0.25], ["Se", "8f", 0, 0.3749, 0.5631]]}}, "notes_on_the_results": {"notes": ["Through its 4 Se, Mn shares edges with 4 Pu, and corners with 2 Mn (Mn–Se–Mn 112°). Through its 6 Se, Pu shares edges with 4 Mn and 2 Pu, and corners with 2 Pu (Pu–Se–Pu 143°). That count leaves out K.", "The formation energy is relative to bcc K, antiferromagnetic δ-Mn (lower in r²SCAN+rVV10 than its usual form), distorted δ-Pu (not its usual form, antiferromagnetic in r²SCAN+rVV10, unlike the real metal) and trigonal Se.", "Its gap is called direct or indirect in the zone of the magnetic cell, which is twice as large as the crystal's primitive cell and folds its bands. r²SCAN puts the filled 5f levels of plutonium too high and the empty ones too low, so the real gap may be much wider than r²SCAN's.", "Its band edges weren't searched for again with spin–orbit coupling, so its gap with that may be too wide."]}, "run_times": {"relaxation_and_ground_state": ["The learned potential PET-OMat, first guess at the structure, which DFT may not use (12 atoms): 13 s on 4 vCPUs (AMD EPYC).", "r²SCAN+rVV10 single point (12 atoms, 48 k-points, spin-polarised): 2.1 min on 4 vCPUs (Intel Xeon).", "r²SCAN+rVV10 single point, 16 runs (spin-polarised): from 21 s to 2.2 min (both of those: 24 atoms, 40 k-points, light settings) on 16 vCPUs, summing to 17 min.", "r²SCAN+rVV10 relaxation, 2 runs (spin-polarised): 6.0 min (12 atoms, 81 k-points, 7 steps) and 6.3 min (24 atoms, 36 k-points, 5 steps) on 16 vCPUs (Intel Xeon).", "r²SCAN+rVV10 single point with band energies, 4 runs (24 atoms, spin-polarised): from 2.2 min (20 k-points, bands at 14 k-points) to 5.6 min (60 k-points, bands at 42 k-points) on 16 vCPUs, summing to 14 min.", "r²SCAN+rVV10+SOC single point with band energies (24 atoms, 20 k-points, bands at 14 k-points): 8.5 min on 16 vCPUs (AMD EPYC).", "Together these used 14 vCPU-hours."]}}